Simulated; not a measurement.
{"formula": "ThCoBi", "space_group": "F-43m", "property": "refractive index and optical absorption", "method": {"name": "r²SCAN with spin–orbit coupling, by independent particles, with the shift that would give HSE06's gap without the coupling, and without excitons, local fields or phonons", "program": "dft", "known_error": "In our tests it missed 15 measured gaps of compounds of Tl, Pb or Bi by 0.4 eV on average, mostly too low, and eight refractive indices were 4% too high."}, "notes": ["Each transition is smeared by 0.1 eV, which limits how well an onset is placed.", "The onsets share the error of HSE06's gap. In our tests on eight compounds of Cr, Fe, Co or Ni without moments, HSE06's gap was always wider than the measured one, by 0.5 to 2.3 eV, about as much as it lay above plain r²SCAN's.", "The remaining notes are on the crystal's structure and ground state.", "r²SCAN puts the magnetic metals Cr, Fe and Co too low in energy beside many of their compounds, so one that has been made can seem unstable, most of all where that element is among its competing phases."], "caution": "Some of these results are doubtful; see the notes after them.", "structure": {"cell": {"a": 6.599}, "sites": [["Th", "4a", 0, 0, 0], ["Co", "4c", 0.25, 0.25, 0.25], ["Bi", "4b", 0.5, 0.5, 0.5]], "relaxed_in": "r²SCAN", "starting_structure": "a calculated one from the Alexandria database"}, "values": {"refractive_index_at_long_wavelengths": 4.37, "electronic_permittivity": 19.1, "refractive_index_at_589_nm": 4.97, "abbe_number": null, "onset_of_direct_absorption_at_1_per_μm_eV": 1.43, "onset_above_band_gap_eV": 0.44, "onset_of_direct_absorption_at_10_per_μm_eV": 1.72, "direct_absorption_at_589_nm_per_μm": 60, "efficiency_of_an_ideal_solar_cell_0.5_μm_thick_by_direct_absorption_percent": 20.1}, "ground_state": {"method": "r²SCAN", "program": "dft", "energy_above_hull_meV_per_atom": 61, "magnetic_order": "none"}, "notes_on_the_results": {"notes": ["Every transition is moved up by 0.56 eV, which without the coupling would make the least direct gap 1.63 eV, as in HSE06. The coupling narrows r²SCAN's least direct gap by 0.26 eV, to 0.82 eV, which the shift makes 1.38 eV. It narrows r²SCAN's band gap by 0.10 eV, and the same change turns the 1.08 eV in HSE06 into 0.98 eV.", "Up to 8 eV, the mean ε₂, smoothed by 0.1 eV, has peaks of 29 at 2.0 eV, 26 at 3.0 eV and 19 at 4.7 eV.", "Light of 589 nm lies above the direct gap, so the index there is the real part of a complex one, which we haven't tested and which can change fast with the wavelength. The index doesn't rise from 656 nm to 486, where it is 6.56 and 4.51, so it has no Abbe number.", "Sunlight (AM1.5G) offers 49.1 mA/cm² above the band gap of 0.98 eV, of which a film 500 nm thick on a mirror, with no reflection at its front, absorbs 31.8 by direct transitions. With only the radiative loss of a perfect absorber with that gap, a film's efficiency would be 20.1%. With so indirect a gap a real film also absorbs with a phonon's help, as silicon does, and could be far more efficient.", "Without the coupling, by the same functional and shift, absorption would reach 1 per μm at 1.65 eV, which is 0.57 eV above its band gap of 1.08 eV; at 589 nm the absorption would be 72 per μm and the index 4.99; a film's efficiency would be 17.1%.", "The remaining notes are on the crystal's structure and ground state.", "Spin–orbit coupling narrows the gap in r²SCAN little, if at all. In our tests on such compounds of Pb, Bi or Po, that gap was typically 20 to 30% narrower than HSE06's, which may itself be too wide."]}, "run_times": {"this_property": ["r²SCAN single point (3 atoms, 5×5×5 k-mesh): 5 s on 4 vCPUs (Intel Xeon).", "HSE06 single point with band energies (3 atoms, 6×6×6 k-mesh, bands at 4 k-points): 10 s on 16 vCPUs (Intel Xeon).", "r²SCAN+SOC single point with band energies (3 atoms, 6×6×6 k-mesh, with a search for the band edges over many further k-points): 9 s on 4 vCPUs (Intel Xeon).", "r²SCAN+SOC single point with independent-particle optics (3 atoms, 7×7×7 k-mesh, 35×35×35 k-mesh for the optics, 108 bands): 2.4 min on 16 vCPUs (Intel Xeon).", "r²SCAN single point with independent-particle optics (3 atoms, 7×7×7 k-mesh, 35×35×35 k-mesh for the optics, 54 bands): 43 s on 16 vCPUs (Intel Xeon).", "r²SCAN single point with independent-particle optics (3 atoms, 432 k-points, 54 bands, k·p interpolation between the k-points): 31 s on 4 vCPUs (Intel Xeon).", "Together these used 55 vCPU-minutes."]}}